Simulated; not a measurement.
{"series": "surface segregation, as the dopant changes (crystal: Si; face: (001)-2×1; cover: Cl)", "what_changes": "the dopant", "about": "These values are gathered from the members' own records, and the series may have further members that aren't given here. A pair of members is compared in the methods that have both. The methods disagree on it if two put it in opposite orders, each by more than any stated margin, and it's otherwise too close to tell if one is within that margin. Signs are counted likewise. A percentage is null where the mean size is within the margin. Agreement between methods doesn't show that they're right.", "quantities": [{"quantity": "the segregation energy from a deep layer to the lowest site in the outermost layer of the atoms that it replaces, with any cover left in place, in eV", "methods_and_checks": ["Plane-wave PAW DFT on slabs in the DFT code, with no zero-point terms. The structures were relaxed with r²SCAN+rVV10, and any other method is a single point on those. This sort of step missed our check against measurements. Against 6 measured segregation enthalpies on Si(001) and Ge(001), r²SCAN+rVV10 was off by 0.29 eV on average (53% of their mean size), and too low in 4. On the same structures the error was 0.30 eV (53%) in HSE06-D3(BJ), 0.26 eV (47%) in rev-vdW-DF2, 0.28 eV (51%) in RPBE. Of 9 differences over 0.3 eV between those cases, r²SCAN+rVV10 had the right sign in 8, and was off by 0.39 eV (72%) on average. The references are all one laboratory's, from growth that may not have reached equilibrium, and no compound was checked. RPBE has no dispersion term, so can put a state that dispersion binds, as it does a large adsorbed molecule, far too high. The methods' agreement is therefore also counted without it. "], "members": [{"member": "Al", "note": "The program warned of one of its states in HSE06-D3(BJ).", "r²SCAN+rVV10": -0.76, "HSE06-D3(BJ)": -0.74, "rev-vdW-DF2": -0.72, "RPBE": -0.75}, {"member": "As", "note": "The program warned of one of its states in HSE06-D3(BJ).", "r²SCAN+rVV10": 0.81, "HSE06-D3(BJ)": 0.8, "rev-vdW-DF2": 0.71, "RPBE": 0.66}, {"member": "Bi", "note": "The program warned of one of its states in HSE06-D3(BJ).", "r²SCAN+rVV10": -0.19, "HSE06-D3(BJ)": -0.07, "rev-vdW-DF2": -0.27, "RPBE": -0.36}, {"member": "C", "r²SCAN+rVV10": 0.81, "HSE06-D3(BJ)": 0.77, "rev-vdW-DF2": 0.76, "RPBE": 0.75, "ωB97M-V": 0.87}, {"member": "Ga", "note": "The program warned of one of its states in HSE06-D3(BJ).", "r²SCAN+rVV10": -0.07, "HSE06-D3(BJ)": -0.12, "rev-vdW-DF2": -0.1, "RPBE": -0.19}, {"member": "Ge", "r²SCAN+rVV10": 0.32, "HSE06-D3(BJ)": 0.31, "rev-vdW-DF2": 0.28, "RPBE": 0.26, "ωB97M-V": 0.36}, {"member": "In", "note": "The program warned of one of its states in HSE06-D3(BJ).", "r²SCAN+rVV10": -0.53, "HSE06-D3(BJ)": -0.48, "rev-vdW-DF2": -0.53, "RPBE": -0.61}, {"member": "N", "note": "Other bonds changed too, so its value isn't this step's."}, {"member": "P", "note": "The program warned of one of its states in HSE06-D3(BJ).", "r²SCAN+rVV10": 0.79, "HSE06-D3(BJ)": 0.67, "rev-vdW-DF2": 0.8, "RPBE": 0.85}, {"member": "Pb", "r²SCAN+rVV10": -0.06, "HSE06-D3(BJ)": 0.05, "rev-vdW-DF2": -0.12, "RPBE": -0.16, "ωB97M-V": 0.12}, {"member": "S", "note": "Other bonds changed too, so its value isn't this step's."}, {"member": "Sb", "note": "The program warned of one of its states in HSE06-D3(BJ).", "r²SCAN+rVV10": 0.28, "HSE06-D3(BJ)": 0.35, "rev-vdW-DF2": 0.21, "RPBE": 0.16}, {"member": "Sn", "r²SCAN+rVV10": -0.1, "HSE06-D3(BJ)": -0.05, "rev-vdW-DF2": -0.12, "RPBE": -0.15, "ωB97M-V": -0.01}, {"member": "Te", "note": "Its own record says why its value may be off, so it's left out here."}], "agreement": {"margin": 0.03, "all methods but RPBE": {"on_each_member's_sign": {"agree": 9, "disagree": 1, "too_close_to_tell": 1}, "on_each_pair's_order": {"agree": 46, "disagree": 4, "too_close_to_tell": 5}}, "all methods": {"on_each_member's_sign": {"agree": 9, "disagree": 1, "too_close_to_tell": 1}, "on_each_pair's_order": {"agree": 46, "disagree": 4, "too_close_to_tell": 5}}, "HSE06-D3(BJ) against r²SCAN+rVV10": {"on_each_member's_sign": {"agree": 10, "disagree": 1}, "on_each_pair's_order": {"agree": 47, "disagree": 2, "too_close_to_tell": 6}, "mean_difference": 0.0173, "mean_absolute_difference_as_percent_of_the_mean_size": 13.8, "mean_absolute_difference_in_changes_between_members_as_percent_of_their_mean_size": 13.6}, "rev-vdW-DF2 against r²SCAN+rVV10": {"on_each_member's_sign": {"agree": 11, "disagree": 0}, "on_each_pair's_order": {"agree": 49, "disagree": 0, "too_close_to_tell": 6}, "mean_difference": -0.0364, "mean_absolute_difference_as_percent_of_the_mean_size": 10.6, "mean_absolute_difference_in_changes_between_members_as_percent_of_their_mean_size": 7.9}, "ωB97M-V against r²SCAN+rVV10": {"on_each_member's_sign": {"agree": 2, "disagree": 1, "too_close_to_tell": 1}, "on_each_pair's_order": {"agree": 6, "disagree": 0}, "mean_difference": 0.0925, "mean_absolute_difference_as_percent_of_the_mean_size": 28.7, "mean_absolute_difference_in_changes_between_members_as_percent_of_their_mean_size": 14.5}, "RPBE against r²SCAN+rVV10": {"on_each_member's_sign": {"agree": 11, "disagree": 0}, "on_each_pair's_order": {"agree": 49, "disagree": 0, "too_close_to_tell": 6}, "mean_difference": -0.0764, "mean_absolute_difference_as_percent_of_the_mean_size": 20.8, "mean_absolute_difference_in_changes_between_members_as_percent_of_their_mean_size": 12.5}}}, {"quantity": "the segregation energy from a deep layer to the lowest site in the second outermost layer of the atoms that it replaces, with any cover left in place, in eV", "methods_and_checks": ["Plane-wave PAW DFT on slabs in the DFT code, with no zero-point terms. The structures were relaxed with r²SCAN+rVV10, and any other method is a single point on those. This sort of step missed our check against measurements. Against 6 measured segregation enthalpies on Si(001) and Ge(001), r²SCAN+rVV10 was off by 0.29 eV on average (53% of their mean size), and too low in 4. On the same structures the error was 0.30 eV (53%) in HSE06-D3(BJ), 0.26 eV (47%) in rev-vdW-DF2, 0.28 eV (51%) in RPBE. Of 9 differences over 0.3 eV between those cases, r²SCAN+rVV10 had the right sign in 8, and was off by 0.39 eV (72%) on average. The references are all one laboratory's, from growth that may not have reached equilibrium, and no compound was checked. RPBE has no dispersion term, so can put a state that dispersion binds, as it does a large adsorbed molecule, far too high. The methods' agreement is therefore also counted without it. "], "members": [{"member": "Al", "note": "The program warned of one of its states in HSE06-D3(BJ).", "r²SCAN+rVV10": 0.01, "HSE06-D3(BJ)": 0.0, "rev-vdW-DF2": 0.0, "RPBE": -0.03}, {"member": "As", "note": "The program warned of one of its states in HSE06-D3(BJ).", "r²SCAN+rVV10": -0.08, "HSE06-D3(BJ)": -0.1, "rev-vdW-DF2": -0.06, "RPBE": -0.03}, {"member": "Bi", "note": "The program warned of one of its states in HSE06-D3(BJ).", "r²SCAN+rVV10": -0.27, "HSE06-D3(BJ)": -0.21, "rev-vdW-DF2": -0.26, "RPBE": -0.2}, {"member": "C", "r²SCAN+rVV10": -0.52, "HSE06-D3(BJ)": -0.53, "rev-vdW-DF2": -0.48, "RPBE": -0.46, "ωB97M-V": -0.54}, {"member": "Ga", "note": "The program warned of one of its states in HSE06-D3(BJ).", "r²SCAN+rVV10": 0.04, "HSE06-D3(BJ)": 0.02, "rev-vdW-DF2": 0.0, "RPBE": -0.05}, {"member": "Ge", "r²SCAN+rVV10": -0.03, "HSE06-D3(BJ)": -0.03, "rev-vdW-DF2": -0.04, "RPBE": -0.03, "ωB97M-V": -0.03}, {"member": "In", "note": "The program warned of one of its states in HSE06-D3(BJ).", "r²SCAN+rVV10": -0.17, "HSE06-D3(BJ)": -0.15, "rev-vdW-DF2": -0.2, "RPBE": -0.19}, {"member": "N", "note": "Its own record lists a doubt.", "r²SCAN+rVV10": -0.85, "HSE06-D3(BJ)": -0.9, "rev-vdW-DF2": -0.74, "RPBE": -0.74}, {"member": "P", "note": "The program warned of one of its states in HSE06-D3(BJ).", "r²SCAN+rVV10": -0.11, "HSE06-D3(BJ)": -0.18, "rev-vdW-DF2": -0.06, "RPBE": -0.01}, {"member": "Pb", "r²SCAN+rVV10": -0.22, "HSE06-D3(BJ)": -0.16, "rev-vdW-DF2": -0.23, "RPBE": -0.19, "ωB97M-V": -0.18}, {"member": "S", "note": "Its own record lists a doubt. The program warned of one of its states in HSE06-D3(BJ).", "r²SCAN+rVV10": -0.31, "HSE06-D3(BJ)": -0.47, "rev-vdW-DF2": -0.19, "RPBE": -0.18}, {"member": "Sb", "note": "The program warned of one of its states in HSE06-D3(BJ).", "r²SCAN+rVV10": -0.08, "HSE06-D3(BJ)": -0.04, "rev-vdW-DF2": -0.07, "RPBE": -0.03}, {"member": "Sn", "r²SCAN+rVV10": -0.11, "HSE06-D3(BJ)": -0.09, "rev-vdW-DF2": -0.12, "RPBE": -0.09, "ωB97M-V": -0.1}, {"member": "Te", "note": "Its own record lists a doubt. The program warned of one of its states in HSE06-D3(BJ).", "r²SCAN+rVV10": -0.47, "HSE06-D3(BJ)": -0.45, "rev-vdW-DF2": -0.41, "RPBE": -0.36}], "agreement": {"margin": 0.03, "all methods but RPBE": {"on_each_member's_sign": {"agree": 11, "disagree": 0, "too_close_to_tell": 3}, "on_each_pair's_order": {"agree": 71, "disagree": 3, "too_close_to_tell": 17}}, "all methods": {"on_each_member's_sign": {"agree": 8, "disagree": 1, "too_close_to_tell": 5}, "on_each_pair's_order": {"agree": 63, "disagree": 4, "too_close_to_tell": 24}}, "HSE06-D3(BJ) against r²SCAN+rVV10": {"on_each_member's_sign": {"agree": 11, "disagree": 0, "too_close_to_tell": 3}, "on_each_pair's_order": {"agree": 77, "disagree": 0, "too_close_to_tell": 14}, "mean_difference": -0.00857, "mean_absolute_difference_as_percent_of_the_mean_size": 17.1, "mean_absolute_difference_in_changes_between_members_as_percent_of_their_mean_size": 23.4}, "rev-vdW-DF2 against r²SCAN+rVV10": {"on_each_member's_sign": {"agree": 11, "disagree": 0, "too_close_to_tell": 3}, "on_each_pair's_order": {"agree": 76, "disagree": 2, "too_close_to_tell": 13}, "mean_difference": 0.0221, "mean_absolute_difference_as_percent_of_the_mean_size": 16.2, "mean_absolute_difference_in_changes_between_members_as_percent_of_their_mean_size": 20.6}, "ωB97M-V against r²SCAN+rVV10": {"on_each_member's_sign": {"agree": 3, "disagree": 0, "too_close_to_tell": 1}, "on_each_pair's_order": {"agree": 6, "disagree": 0}, "mean_difference": 0.0075, "mean_absolute_difference_as_percent_of_the_mean_size": 8.0, "mean_absolute_difference_in_changes_between_members_as_percent_of_their_mean_size": 12.0}, "RPBE against r²SCAN+rVV10": {"on_each_member's_sign": {"agree": 8, "disagree": 1, "too_close_to_tell": 5}, "on_each_pair's_order": {"agree": 67, "disagree": 1, "too_close_to_tell": 23}, "mean_difference": 0.0414, "mean_absolute_difference_as_percent_of_the_mean_size": 26.9, "mean_absolute_difference_in_changes_between_members_as_percent_of_their_mean_size": 27.6}}}, {"quantity": "the segregation energy from a deep layer to a bare top site, whose covering atom goes to the gas as half a molecule, in eV", "methods_and_checks": ["Plane-wave PAW DFT on slabs in the DFT code, with no zero-point terms. The structures were relaxed with r²SCAN+rVV10, and any other method is a single point on those. This sort of step missed our check against measurements. Against 6 measured segregation enthalpies on Si(001) and Ge(001), r²SCAN+rVV10 was off by 0.29 eV on average (53% of their mean size), and too low in 4. On the same structures the error was 0.30 eV (53%) in HSE06-D3(BJ), 0.26 eV (47%) in rev-vdW-DF2, 0.28 eV (51%) in RPBE. Of 9 differences over 0.3 eV between those cases, r²SCAN+rVV10 had the right sign in 8, and was off by 0.39 eV (72%) on average. The references are all one laboratory's, from growth that may not have reached equilibrium, and no compound was checked. RPBE has no dispersion term, so can put a state that dispersion binds, as it does a large adsorbed molecule, far too high. The methods' agreement is therefore also counted without it. "], "members": [{"member": "Al", "note": "The program warned of one of its states in HSE06-D3(BJ).", "r²SCAN+rVV10": 1.5, "HSE06-D3(BJ)": 1.29, "rev-vdW-DF2": 1.42, "RPBE": 1.12}, {"member": "As", "note": "The program warned of one of its states in HSE06-D3(BJ).", "r²SCAN+rVV10": 0.85, "HSE06-D3(BJ)": 0.78, "rev-vdW-DF2": 0.74, "RPBE": 0.41}, {"member": "Bi", "note": "The program warned of one of its states in HSE06-D3(BJ).", "r²SCAN+rVV10": -0.1, "HSE06-D3(BJ)": -0.09, "rev-vdW-DF2": -0.22, "RPBE": -0.5}, {"member": "Ga", "note": "The program warned of one of its states in HSE06-D3(BJ).", "r²SCAN+rVV10": 1.55, "HSE06-D3(BJ)": 1.29, "rev-vdW-DF2": 1.42, "RPBE": 1.04}, {"member": "In", "r²SCAN+rVV10": 1.09, "HSE06-D3(BJ)": 0.93, "rev-vdW-DF2": 0.97, "RPBE": 0.65}, {"member": "N", "note": "Its own record lists a doubt.", "r²SCAN+rVV10": 0.24, "HSE06-D3(BJ)": 0.24, "rev-vdW-DF2": 0.16, "RPBE": -0.28}, {"member": "P", "note": "The program warned of one of its states in HSE06-D3(BJ).", "r²SCAN+rVV10": 1.07, "HSE06-D3(BJ)": 0.97, "rev-vdW-DF2": 1.01, "RPBE": 0.64}, {"member": "S", "note": "Its own record lists a doubt. The program warned of one of its states in HSE06-D3(BJ).", "r²SCAN+rVV10": 0.39, "HSE06-D3(BJ)": 0.23, "rev-vdW-DF2": 0.45, "RPBE": 0.06}, {"member": "Sb", "note": "The program warned of one of its states in HSE06-D3(BJ).", "r²SCAN+rVV10": 0.46, "HSE06-D3(BJ)": 0.45, "rev-vdW-DF2": 0.33, "RPBE": 0.06}, {"member": "Te", "note": "Its own record lists a doubt. The program warned of one of its states in HSE06-D3(BJ).", "r²SCAN+rVV10": 0.02, "HSE06-D3(BJ)": 0.0, "rev-vdW-DF2": 0.01, "RPBE": -0.28}], "agreement": {"margin": 0.03, "all methods but RPBE": {"on_each_member's_sign": {"agree": 9, "disagree": 0, "too_close_to_tell": 1}, "on_each_pair's_order": {"agree": 41, "disagree": 1, "too_close_to_tell": 3}}, "all methods": {"on_each_member's_sign": {"agree": 8, "disagree": 1, "too_close_to_tell": 1}, "on_each_pair's_order": {"agree": 40, "disagree": 2, "too_close_to_tell": 3}}, "HSE06-D3(BJ) against r²SCAN+rVV10": {"on_each_member's_sign": {"agree": 9, "disagree": 0, "too_close_to_tell": 1}, "on_each_pair's_order": {"agree": 42, "disagree": 0, "too_close_to_tell": 3}, "mean_difference": -0.098, "mean_absolute_difference_as_percent_of_the_mean_size": 13.8, "mean_absolute_difference_in_changes_between_members_as_percent_of_their_mean_size": 16.0}, "rev-vdW-DF2 against r²SCAN+rVV10": {"on_each_member's_sign": {"agree": 9, "disagree": 0, "too_close_to_tell": 1}, "on_each_pair's_order": {"agree": 42, "disagree": 1, "too_close_to_tell": 2}, "mean_difference": -0.078, "mean_absolute_difference_as_percent_of_the_mean_size": 12.4, "mean_absolute_difference_in_changes_between_members_as_percent_of_their_mean_size": 9.4}, "RPBE against r²SCAN+rVV10": {"on_each_member's_sign": {"agree": 8, "disagree": 1, "too_close_to_tell": 1}, "on_each_pair's_order": {"agree": 41, "disagree": 1, "too_close_to_tell": 3}, "mean_difference": -0.415, "mean_absolute_difference_as_percent_of_the_mean_size": 57.1, "mean_absolute_difference_in_changes_between_members_as_percent_of_their_mean_size": 11.6}}}]}